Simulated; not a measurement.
{"formula": "CaAu4Zn9", "space_group": "I4/mcm", "property": "relaxed structure and formation energy", "method": {"name": "r²SCAN", "program": "our DFT code", "known_error": "On alloys and other crystals with few anions or none in our tests, it missed measured formation enthalpies by 0.05 eV per atom and volumes by 1.5% on average. Its competing phases and elements may have used any of our builds. Put on one zero, their energies agreed within 0.13 meV per atom in nine of ten, but about one magnetic run in fifty ended in another state."}, "notes": ["A learned potential took the relaxation's first steps, and DFT finished it. No distortion of lower symmetry was looked for, except any that an order of spins or orbitals brings, so the crystal may be unstable against one.", "The values with spin–orbit coupling rest on a further run, with no atom moved. All the others leave it out. In our tests on six compounds, our DFT code and VASP differed by 0.01 eV per atom on average in the coupling's effect on the formation energy.", "The hull is built from a list of measured and predicted phases of these elements, in the same method. Most of those were relaxed by a learned potential and then loosely by DFT, which in a few left the potential's cell as it was.", "In our tests the cohesive energies of 22 transition metals missed by 0.4 eV per atom on average, and a compound carries its elements' errors in proportion.", "The states at the Fermi level are averaged over about 0.1 eV.", "A label such as Zn1 counts that element's sites, in the structure's order.", "The formation energy is relative to fcc Ca, fcc Au and hcp Zn.", "Our list of phases has no other structure of this formula, so none was compared."], "structure": {"cell": {"a": 8.627, "c": 12.642}, "sites": [["Ca", "4a", 0, 0, 0.25], ["Au", "16l", 0.1779, 0.6779, 0.1234], ["Zn", "4d", 0, 0.5, 0], ["Zn", "16k", 0.0653, 0.1986, 0], ["Zn", "16l", 0.1193, 0.6193, 0.3198]], "relaxed_in": "r²SCAN", "before_relaxation": {"source": "a guess, made by putting other elements into another crystal's structure, and relaxing or resizing it with learned potentials", "space_group": "I4/mcm", "cell": {"a": 8.654, "c": 12.576}, "sites": [["Ca", "4a", 0, 0, 0.25], ["Au", "16l", 0.1796, 0.6796, 0.1255], ["Zn", "4d", 0, 0.5, 0], ["Zn", "16k", 0.0628, 0.198, 0], ["Zn", "16l", 0.1176, 0.6176, 0.3221]]}}, "values": {"formation_energy_eV_per_atom": -0.314, "energy_above_hull_meV_per_atom": 0, "cohesive_energy_eV_per_atom": 2.39, "band_gap_eV": 0.0, "states_at_fermi_level_per_eV_per_atom": 0.33, "unenhanced_sommerfeld_coefficient_mJ_per_K2_per_mol_of_atoms": 0.77, "density_g_per_cm3": 10.0, "volume_Å3_per_atom": 16.8, "magnetic_order": "none", "formation_energy_with_spin_orbit_eV_per_atom": -0.327, "band_gap_with_spin_orbit_eV": 0.0, "states_at_fermi_level_with_spin_orbit_per_eV_per_atom": 0.32, "dimensions_of_bonding": 3, "is_polar": false, "nearest_neighbours_Å": {"Zn–Zn": 2.55, "Au–Zn": 2.58, "Ca–Zn": 3.55}, "neighbours": {"Ca": "16 Zn (8 at 3.55 and 8 at 3.64 Å) and 8 Au at 3.56 Å", "Au": "9 Zn at 2.58 to 2.82 Å, 1 Au at 3.12 Å and 2 Ca at 3.56 Å", "Zn1": "8 Zn (4 at 2.66 and 4 at 2.70 Å) and 4 Au at 2.67 Å [icosahedron]", "Zn2": "6 Zn at 2.55 to 2.88 Å, 4 Au (2 at 2.72 and 2 at 2.82 Å) and 2 Ca at 3.64 Å [1 more Zn at 3.61 Å]", "Zn3": "4 Au (2 at 2.58 and 2 at 2.71 Å), 6 Zn at 2.70 to 2.91 Å and 2 Ca at 3.55 Å"}, "lowest_mixture_of_other_formulas": [{"formula": "AuZn3", "space_group": "Pm-3n", "share_of_atoms": 0.457, "formation_energy_eV_per_atom": -0.18, "structure_is_from": "the Materials Project"}, {"formula": "CaAu2Zn4", "space_group": "P4_2/mnm", "share_of_atoms": 0.45, "formation_energy_eV_per_atom": -0.439, "structure_is_from": "Alexandria"}, {"formula": "CaAu6Zn6", "space_group": "Immm", "share_of_atoms": 0.093, "formation_energy_eV_per_atom": -0.368, "structure_is_from": "OQMD"}], "energy_above_that_mixture_meV_per_atom": 0}, "notes_on_the_results": {"notes": ["The relaxed crystal is itself among the listed phases, one built by analogy with a form of BaAu₄Zn₉.", "No lower state came from starting with parallel spins."]}, "run_times": {"relaxation_and_ground_state": ["The learned potential PET-MAD, first guess at the structure, which DFT may not use (28 atoms): 12 s on 4 vCPUs (AMD EPYC).", "Our DFT code, r²SCAN single point, 2 runs (28 atoms): 36 s (3×3×3 k-mesh, spin-polarised) and 39 s (75 k-points, light settings) on 4 vCPUs (Intel Xeon).", "Our DFT code, r²SCAN single point, 3 runs (28 atoms): from 14 s (75 k-points, spin-polarised, light settings) to 20 s (200 k-points) on 16 vCPUs (Intel Xeon), summing to 50 s.", "Our DFT code, r²SCAN relaxation (28 atoms, 72 k-points, 5 steps): 24 s on 16 vCPUs (Intel Xeon).", "Our DFT code, r²SCAN single point with band energies (28 atoms, 5×5×5 k-mesh, bands at 61 k-points): 37 s on 16 vCPUs (Intel Xeon).", "Our DFT code, r²SCAN single point with density of states (28 atoms, 75 k-points, 600-point k-mesh for the density of states): 51 s on 16 vCPUs (Intel Xeon).", "Our DFT code, r²SCAN+SOC single point with density of states (28 atoms, 75 k-points, 600-point k-mesh for the density of states): 2.7 min on 16 vCPUs (Intel Xeon).", "Together these used 92 vCPU-minutes."]}}